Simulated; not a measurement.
{"formula": "CrMn2SnN", "space_group": "P4/mmm", "property": "Mössbauer parameters", "of": {"nucleus": "119Sn"}, "method": {"name": "r²SCAN", "program": "dft", "known_error": "In our tests its isomer shifts missed 27 measured ones by 0.12 mm/s on average, and its splittings were typically a quarter off, and too large for tin(II)."}, "notes": ["The parameters are for atoms at rest. Velocities are for the γ ray of 23.87 keV. The splitting has the sign of eQVzz, for the excited level's tabulated quadrupole moment Q of −132 mb (Stone, IAEA, INDC(NDS)-0833, 2021).", "The hyperfine field rests on the calculated magnetic order, leaves out its orbital and dipolar parts, and isn't given as a value. At Sb in Pd₂MnSb it was 15% too large (Phys. Rev. C 13, OSTI 7362589).", "The isomer shift is against CaSnO₃ or SnO₂, from the density at the nucleus by a straight line that is fitted to the measured shifts of 27 sites. How well it ranks similar crystals hasn't been tested.", "Spin–orbit coupling is left out, which can move the gradients at and beside Sn. In our tests it moved some heavy elements' by next to nothing, and Bi's in Bi₂Se₃ by over half.", "The gradients are those of the magnetic state, whose order, uneven filling of the orbitals or slight distortion can give a site a gradient or an asymmetry that the structure's symmetry forbids.", "The remaining notes are on the crystal's structure and ground state.", "r²SCAN can give a metal moments that are too large, or that the real one lacks, and can choose the wrong order.", "r²SCAN's large moments on Mn made several metals' volumes over 5% too large in our tests."], "caution": "The crystal's structure or ground state is in some doubt; see the notes after the results.", "values": {"sites": {"Sn": {"isomer_shift_mm_per_s": 1.75, "quadrupole_splitting_mm_per_s": 0.07, "Vzz_1e21_V_per_m2": -0.81, "asymmetry": 0, "Vzz_axis": "along c", "contact_hyperfine_field_T": null}}}, "structure": {"cell": {"a": 4.098, "c": 4.136}, "sites": [["Cr", "1a", 0, 0, 0], ["Mn", "2e", 0, 0.5, 0.5], ["Sn", "1c", 0.5, 0.5, 0], ["N", "1b", 0, 0, 0.5]], "relaxed_in": "r²SCAN", "starting_structure": "a calculated one from the Alexandria database"}, "ground_state": {"method": "r²SCAN", "program": "dft", "energy_above_hull_meV_per_atom": 52, "magnetic_order": "antiferromagnetic"}, "notes_on_the_results": {"notes": ["At Sn the calculation gives a contact hyperfine field of size 7.9 T.", "By Löwdin's projections, Sn's valence shell holds 1.52 s and 3.41 p electrons, of which the p orbital along the axis of Vzz holds 1.18 electrons, and the two across it 1.12 each on average. These counts move charge from anions to cations, so they compare only between sites with like neighbours, and to about 0.03 electron. In our tests an imbalance of under 0.2 electron followed the gradient poorly. In a few test crystals an s electron was worth about +3.6 mm/s of shift, and a p electron −0.4.", "The remaining notes are on the crystal's structure and ground state.", "In its magnetic order, a distortion shifts atoms by up to 0.07 Å, which is averaged out in the structure that is given."]}, "run_times": {"this_property": ["r²SCAN single point with electric field gradients, 2 runs (10 atoms, spin-polarised): 47 s (1,280 k-points) and 64 s (2,744 k-points) on 16 vCPUs (AMD EPYC).", "r²SCAN single point (10 atoms, 576 k-points, spin-polarised): 83 s on 4 vCPUs (Intel Xeon).", "Together these used 35 vCPU-minutes."]}}